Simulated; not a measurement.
{"formula": "PbTiO3", "space_group": "P2/c", "property": "dielectric response", "method": {"name": "r²SCAN perturbation theory, at 0 K", "program": "dft", "known_error": "In our tests of r²SCAN on salts of Pb or Bi, without spin–orbit coupling, the static permittivity was typically 17% from the measured one and up to 68% (12 crystals), and no electronic permittivity under 10 was compared with a measurement."}, "notes": ["The indices and the reflectance, at normal incidence, hold well below the gap and above the vibrations, and the polarisability is by Clausius and Mossotti's relation. A single permittivity is a mean over directions, and the single index and the reflectance follow from the mean electronic permittivity. The principal indices are listed lowest first, and the birefringence is their spread.", "Tensors have x along a and y in the plane of a and b, and a Born tensor is that of the atom at its site's listed position, with a row for each direction of the field. An element's sites are numbered in the structure's order.", "The listed frequencies are harmonic, at Γ and transverse, with each degenerate set given once. Stability away from Γ wasn't calculated.", "The remaining notes are on the crystal's structure and ground state.", "In a wide-gap oxide of Ti, V, Nb, Ta, Mo or W, the gap in r²SCAN is typically 0 to 15% below the measured edge of absorption, by our tests.", "With spin–orbit coupling a gap in r²SCAN is usually too narrow, so it needn't be nearer the real one than the gap without."], "caution": "The crystal's structure or ground state is in some doubt; see the notes after the results.", "structure": {"cell": {"a": 5.68, "b": 5.169, "c": 6.022, "beta": 105.38}, "sites": [["Pb", "2e", 0, 0.2089, 0.25], ["Ti", "2f", 0.5, 0.706, 0.25], ["O", "2b", 0.5, 0.5, 0], ["O", "4g", 0.2293, 0.1032, 0.6521]], "relaxed_in": "r²SCAN", "starting_structure": "a calculated one from the Alexandria database"}, "values": {"static_permittivity": 15.7, "electronic_permittivity": 4.47, "ionic_permittivity": 11.2, "refractive_index": 2.11, "principal_refractive_indices": [2.051, 2.061, 2.228], "birefringence": 0.177, "reflectance_below_the_gap": 0.128, "electronic_polarisability_Å3_per_formula_unit": 10.9, "static_permittivity_tensor": [[15.3, 0, 7.1], [0, 9.07, 0], [7.1, 0, 22.7]], "electronic_permittivity_tensor": [[4.61, 0, 0.38], [0, 4.25, 0], [0.38, 0, 4.56]], "born_charges_e": [{"site": "Pb", "mean": 3.18, "tensor": [[3.21, 0, 0.43], [0, 2.91, 0], [0.35, 0, 3.43]]}, {"site": "Ti", "mean": 4.6, "tensor": [[4.73, 0, 0.54], [0, 4.28, 0], [0.56, 0, 4.79]]}, {"site": "O1", "mean": -2.58, "tensor": [[-1.39, 0.64, 0.47], [0.82, -2.54, -1.78], [0.78, -2.06, -3.82]]}, {"site": "O2", "mean": -2.6, "tensor": [[-3.28, -1.92, -0.72], [-1.58, -2.32, -0.17], [-0.85, -0.08, -2.2]]}], "infrared_active_frequencies_cm-1": [53, 73, 141, 154, 155, 181, 260, 283, 293, 362, 396, 660, 671, 674, 895], "permittivity_that_each_adds": [0.83, 2.06, 3.32, 0.27, 0.85, 0.38, 0.45, 0.16, 0.01, 0.28, 0.0, 1.08, 0.73, 0.76, 0.02], "other_optical_frequencies_cm-1": [63, 83, 103, 108, 214, 256, 310, 329, 395, 488, 683, 810], "highest_polar_longitudinal_frequency_cm-1": 915}, "measured": ["Measured on PbTiO3 (P4mm): electronic permittivity 7 (300 K).", "Measured on PbTiO3 (P4mm): electronic permittivity 6.25.", "Measured on PbTiO3 (tetragonal, P4mm): highest zone-centre phonon 794 cm⁻¹ (single crystal, A1(LO3) mode, Raman).", "Measured on PbTiO3 (tetragonal perovskite, P4mm): highest zone-centre phonon 626.8 cm⁻¹ (ceramic, 300 K, unpolarised Raman).", "Measured on PbTiO3 (tetragonal, P4mm): refractive index 2.75 (at 589 nm).", "Measured on PbTiO3 (P4mm): refractive index 2.6977 (at 589 nm).", "Measured on PbTiO3 (P4mm): refractive index 2.668 (ceramic, at 633 nm).", "Measured on PbTiO3 (P4mm): static permittivity 190 (ceramic, bulk).", "Measured on PbTiO3 (P4mm): static permittivity 200 (ceramic, approximate).", "Measured on PbTiO3 (P4mm): static permittivity 203 (eps33, constant stress, poled)."], "ground_state": {"method": "r²SCAN", "program": "dft", "energy_above_hull_meV_per_atom": 52, "magnetic_order": "none"}, "notes_on_the_results": {"notes": ["Of the 11.2 that the ions add to the mean permittivity, 3.32 comes from the vibration at 141 cm⁻¹ (kinetic energy 60% O, 26% Pb and 14% Ti), 2.06 from that at 73 cm⁻¹ (82% O and 10% Pb) and 1.08 from that at 660 cm⁻¹ (65% O and 34% Ti). The lowest vibration that adds 0.1 or more is at 53 cm⁻¹ (63% O, 24% Ti and 13% Pb), and adds 0.83. The polar vibrations' mean frequency, weighted by what each adds and taken over inverse squares, is 110 cm⁻¹.", "The lowest optical vibration's kinetic energy is 63% O, 24% Ti and 13% Pb, and the highest one's 99% O.", "The structure's symmetry forbids piezoelectricity.", "The remaining notes are on the crystal's structure and ground state.", "The crystal's relaxation began in space group C2/c with 20 atoms in the primitive cell, and ended within 0.03 Å of the higher symmetry of space group P2/c.", "The crystal lies 52 meV per atom above another structure of this formula, a measured one (COD 2107521) in space group P4mm."]}, "run_times": {"this_property": ["r²SCAN DFPT Γ-point phonons, permittivity and Born charges with their ground state (10 atoms, 60 k-points, further k-points of its own for the field's response): 37 s on 16 vCPUs (Intel Xeon).", "r²SCAN DFPT Γ-point phonons with their ground state (10 atoms, 200 k-points): 44 s on 16 vCPUs (Intel Xeon).", "Together these used 22 vCPU-minutes."]}}